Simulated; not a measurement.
{"formula": "Sc4HfNi5", "space_group": "P4/mmm", "property": "relaxed structure and formation energy", "method": {"name": "r²SCAN", "program": "dft", "known_error": "On alloys and other crystals with few anions or none in our tests, it missed measured formation enthalpies by 0.05 eV per atom and volumes by 1.5% on average. Its competing phases and elements may have used any of our builds. Put on one zero, their energies agreed within 0.13 meV per atom in nine of ten, but about one magnetic run in fifty ended in another state."}, "notes": ["A learned potential took the relaxation's first steps, and DFT finished it. No distortion of lower symmetry was looked for, except any that an order of spins or orbitals brings, so the crystal may be unstable against one.", "The values with spin–orbit coupling rest on a further run, with no atom moved. All the others leave it out.", "The hull is built from a list of measured and predicted phases of these elements, in the same method. Most of those were relaxed by a learned potential and then loosely by DFT, which in a few left the potential's cell as it was.", "In our tests the cohesive energies of 22 transition metals missed by 0.4 eV per atom on average, and a compound carries its elements' errors in proportion.", "The states at the Fermi level are averaged over about 0.1 eV.", "A label such as Sc1 counts that element's sites, in the structure's order.", "The formation energy is relative to hcp Sc (ferromagnetic in r²SCAN, unlike the real metal; the moments lower that metal by about 40 meV per Sc atom), hcp Hf and ferromagnetic fcc Ni.", "Our list of phases has no other structure of this formula, so none was compared."], "values": {"formation_energy_eV_per_atom": -0.457, "energy_above_hull_meV_per_atom": 16, "cohesive_energy_eV_per_atom": 5.03, "band_gap_eV": 0.0, "states_at_fermi_level_per_eV_per_atom": 0.69, "unenhanced_sommerfeld_coefficient_mJ_per_K2_per_mol_of_atoms": 1.63, "density_g_per_cm3": 6.9, "volume_Å3_per_atom": 15.69, "magnetic_order": "none", "formation_energy_with_spin_orbit_eV_per_atom": -0.459, "band_gap_with_spin_orbit_eV": 0.0, "states_at_fermi_level_with_spin_orbit_per_eV_per_atom": 0.69, "dimensions_of_bonding": 3, "is_polar": false, "nearest_neighbours_Å": {"Hf–Ni": 2.67, "Sc–Ni": 2.71}, "neighbours": {"Sc1": "8 Ni (4 at 2.71 and 4 at 2.82 Å), 5 Sc (1 at 3.13 and 4 at 3.15 Å) and 1 Hf at 3.20 Å", "Sc2": "8 Ni at 2.73 Å and 6 Sc (1 at 3.13, 1 at 3.14 and 4 at 3.15 Å)", "Hf": "8 Ni at 2.67 Å, 4 Hf at 3.15 Å and 2 Sc at 3.20 Å", "Ni1": "8 Sc at 2.73 Å and 6 Ni at 3.15 Å", "Ni2": "4 Hf at 2.67 Å, 4 Sc at 2.82 Å and 5 Ni (1 at 2.96 and 4 at 3.15 Å)", "Ni3": "8 Sc (4 at 2.71 and 4 at 2.73 Å) and 5 Ni at 3.15 Å"}, "lowest_mixture_of_other_formulas": [{"formula": "ScNi", "space_group": "Pm-3m", "share_of_atoms": 0.8, "formation_energy_eV_per_atom": -0.466, "structure_is_from": "the Materials Project"}, {"formula": "HfNi", "space_group": "Cmcm", "share_of_atoms": 0.2, "formation_energy_eV_per_atom": -0.5, "structure_is_from": "the Materials Project"}], "energy_above_that_mixture_meV_per_atom": 16}, "structure": {"cell": {"a": 3.153, "c": 15.787}, "sites": [["Sc", "2g", 0, 0, 0.2026], ["Sc", "2g", 0, 0, 0.4006], ["Hf", "1a", 0, 0, 0], ["Ni", "1d", 0.5, 0.5, 0.5], ["Ni", "2h", 0.5, 0.5, 0.0936], ["Ni", "2h", 0.5, 0.5, 0.3007]], "relaxed_in": "r²SCAN", "before_relaxation": {"source": "a calculated one from the Alexandria database", "space_group": "P4/mmm", "cell": {"a": 3.164, "c": 16.012}, "sites": [["Sc", "2g", 0, 0, 0.2004], ["Sc", "2g", 0, 0, 0.4001], ["Hf", "1a", 0, 0, 0], ["Ni", "1d", 0.5, 0.5, 0.5], ["Ni", "2h", 0.5, 0.5, 0.0935], ["Ni", "2h", 0.5, 0.5, 0.3006]]}}, "notes_on_the_results": {"notes": ["The relaxed crystal is itself among the listed phases, one from Alexandria.", "No lower state came from starting with parallel or opposed spins."]}, "run_times": {"relaxation_and_ground_state": ["The learned potential PET-OMat, first guess at the structure, which DFT may not use (10 atoms): 10 s on 4 vCPUs (AMD EPYC).", "r²SCAN single point, 11 runs (10 atoms): from 13 s (256 k-points, light settings) to 46 s (256 k-points, spin-polarised, light settings) on 4 vCPUs (Intel Xeon), summing to 5.5 min.", "r²SCAN single point, 2 runs (20 atoms, 128 k-points, spin-polarised, light settings): 18 to 19 s each on 16 vCPUs (AMD EPYC).", "r²SCAN relaxation (10 atoms, 288 k-points, 5 steps): 12 s on 16 vCPUs (AMD EPYC).", "r²SCAN single point with band energies (10 atoms, 324 k-points, bands at 162 k-points): 6 s on 16 vCPUs (AMD EPYC).", "r²SCAN single point with density of states (10 atoms, 162 k-points, 1,296-point k-mesh for the density of states): 28 s on 4 vCPUs (Intel Xeon).", "r²SCAN+SOC single point with density of states (10 atoms, 162 k-points, 1,296-point k-mesh for the density of states): 26 s on 16 vCPUs (AMD EPYC).", "Together these used 46 vCPU-minutes."]}}